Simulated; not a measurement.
{"formula": "Ti2GeC", "space_group": "P6_3/mmc", "property": "relaxed structure and ground state", "method": {"name": "LAK", "program": "VASP 6.6.1", "in_general": "The crystal is relaxed with density functional theory in VASP, a plane-wave PAW code, using LAK, a meta-GGA functional, with spin. DFT starts from a learned potential's guess (PET-MAD or PET-OMat) where that lies near the starting structure, and from the starting structure too where the guess goes far. A few collinear magnetic orders are tried wherever a moment survives, and the relaxation keeps the starting symmetry unless such an order lowers it. All this is at 0 K, for perfectly ordered crystals, without zero-point energy, spin–orbit coupling, a Hubbard U or long-range dispersion forces. VASP gives the energies, forces and stresses, and our own optimiser moves the atoms and the cell, with the stress corrected for the finite cutoff."}, "values": {"volume_Å3_per_atom": 13.56, "density_g_per_cm3": 5.52, "formation_energy_eV_per_atom": -0.767, "band_gap_eV": 0.0, "magnetic_order": "none"}, "structure": {"cell": {"a": 3.103, "c": 13.009}, "sites": [["Ti", "4f", "1/3", "2/3", 0.5891], ["Ge", "2c", "1/3", "2/3", 0.25], ["C", "2a", 0, 0, 0]], "relaxed_in": "LAK", "starting_structure": "a calculated one from the Materials Project", "before_relaxation": {"space_group": "P6_3/mmc", "cell": {"a": 3.087, "c": 12.916}, "sites": [["Ti", "4f", "1/3", "2/3", 0.5893], ["Ge", "2c", "1/3", "2/3", 0.25], ["C", "2a", 0, 0, 0]]}}, "notes_on_the_results": {"notes": ["Relaxed Ti₂GeC: space group P6_3/mmc, 8 atoms in the primitive cell, 13.56 Å³ per atom, 5.52 g/cm³", "Neighbours: Ti has 3 C at 2.13 Å, 3 Ge at 2.75 Å and 9 Ti (3 at 2.93 and 6 at 3.10 Å). Ge has 6 Ti at 2.75 Å and 6 Ge at 3.10 Å [anticuboctahedron]. C has 6 Ti at 2.13 Å [CTi₆ octahedron, angles 87 to 93°].", "Formation energy: −0.767 eV per atom, from ω-Ti (space group P6/mmm, ferrimagnetic in LAK, unlike the real metal; LAK puts this form 16 meV per atom lower than hcp Ti), Ge (space group Fd-3m) and graphite (space group P6_3/mmc).", "Magnetism: no moments. No lower state came from starting with parallel spins.", "Band gap (LAK): none, so it is a metal. The density of states at the Fermi level, averaged over about 0.1 eV, is 0.43 per eV per atom."]}, "run_times": {"this_calculation": ["VASP, LAK single point, 4 runs (8 atoms): from 91 s (72 k-points, spin-polarised, light settings) to 3.5 min (300 k-points, spin-polarised, light settings) on 4 vCPUs (AMD EPYC), summing to 10 min.", "The learned potential PET-OMat, finite-difference Hessian to precondition DFT's relaxation, 2 runs (8 atoms): 9 to 11 s each on 4 vCPUs (AMD EPYC).", "VASP, LAK relaxation (8 atoms, 300 k-points, 4 steps): 6.9 min on 4 vCPUs (AMD EPYC).", "VASP, LAK relaxation (8 atoms, 507 k-points, 4 steps): 4.4 min on 16 vCPUs (AMD EPYC).", "VASP, LAK single point with band energies (8 atoms, 507 k-points, bands at 114 k-points): 9.9 min on 4 vCPUs (AMD EPYC).", "Together these used 3.0 vCPU-hours."]}}